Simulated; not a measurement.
{"formula": "Cs2LiVO4", "space_group": "Cmc2_1", "property": "Bader charges", "method": {"name": "r²SCAN, with Bader's analysis of the density", "program": "our DFT code", "known_error": "In our tests on over 100 crystals, our DFT code's and VASP's mean charges of an element differed by 0.01 e in the median, and by about 0.3 e at most, in perchlorates, where our DFT code's match a calculation with all the electrons."}, "notes": ["A Bader charge is not an oxidation state: in a salt it's usually smaller, and in an alloy it also counts how the atoms share the space.", "Our own script averages the atoms' charges, and gives any maximum of the density on a bond between two like atoms of a non-metal or metalloid to those atoms.", "The remaining notes are on the crystal's structure and ground state.", "In a chromate or an alkali metal's vanadate, the gap in r²SCAN can be too wide, as four were by 15 to 23% in our tests."], "values": {"mean_charges_e": {"Cs": 0.86, "Li": 0.89, "V": 2.21, "O": -1.21}, "mean_basin_volumes_Å3": {"Cs": 34.3, "Li": 3.1, "V": 7.5, "O": 18.1}}, "structure": {"cell": {"a": 6.029, "b": 12.244, "c": 8.2}, "sites": [["Cs", "4a", 0, 0.0704, 0], ["Cs", "4a", 0, 0.3935, 0.1363], ["Li", "4a", 0, 0.2044, 0.4144], ["V", "4a", 0, 0.2999, 0.6961], ["O", "4a", 0, 0.1629, 0.6508], ["O", "4a", 0, 0.3612, 0.5084], ["O", "8b", 0.2344, 0.3356, 0.8021]], "relaxed_in": "r²SCAN", "starting_structure": "a measured one from the Crystallography Open Database"}, "ground_state": {"method": "r²SCAN", "program": "our DFT code", "energy_above_hull_meV_per_atom": 0, "magnetic_order": "none"}, "run_times": {"this_property": ["Our DFT code, r²SCAN single point with Bader charges (16 atoms, 144 k-points): 33 s on 4 vCPUs (AMD EPYC)."]}}